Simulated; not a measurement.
{"formula": "BaIr5Si3", "space_group": "Cmcm", "property": "optical response and colour of a metal", "method": {"name": "r²SCAN", "program": "dft", "known_error": "In our tests on 21 metals, its reflectance near 633 nm missed the measured one by 4 percentage points in the median, but by 19 to 28 in copper, TiN and AuAl₂, and in an earlier test by 38 in VN."}, "notes": ["The spectrum is that of independent particles, without local fields or spin–orbit coupling. The free electrons' damping isn't calculated, but taken as 0.1 eV. The transitions between bands are smeared by 0.1 eV, and their lifetimes, which would smooth peaks and dips, are left out.", "A reflectance is a flat surface's at normal incidence, and the colour is that of its mirror reflection in daylight. They and ε are means over polarisations. The film is free-standing and has that mean ε, and the sunlight is AM1.5G. The sphere is far smaller than the wavelength, and a value for a range is a mean over photon energy.", "The lowest plasmon is taken as the first energy at which ε₁ rises through zero with an ε₂ under 2, or under 5 if that zero is sharp."], "values": {"unscreened_plasma_energy_of_free_electrons_eV": 2.52, "least_unscreened_plasma_energy_over_polarisations_eV": 1.68, "polarisation_of_plasmon_and_onset": "along a", "lowest_plasmon_eV": null, "interband_onset_eV": null, "reflectance_percent": {"450 nm": 47, "550 nm": 51, "633 nm": 50, "650 nm": 51}, "permittivity_at_633_nm": {"ε1": 2.0, "ε2": 17}, "interband_ε2": {"0.5 eV": 60, "0.75 eV": 46, "1 eV": 41, "1.25 eV": 36, "1.5 eV": 23, "2 eV": 17, "3 eV": 14, "5 eV": 6.3}, "colour_CIELAB": {"L*": 76, "a*": -1, "b*": 3, "C*": 3}, "sunlight_absorbed_by_an_opaque_piece_percent": 45, "daylight_through_a_10_nm_film_percent": 25, "width_of_hyperbolic_range_eV": 0.0, "absorption_of_a_small_sphere_in_water_um2_per_um3": {"400 to 700 nm": 15, "700 to 1350 nm": 5.1}, "mean_interband_ε2_from_800_to_2500_nm": 40}, "structure": {"cell": {"a": 3.948, "b": 12.55, "c": 12.405}, "sites": [["Ba", "4c", 0, 0.161, 0.25], ["Ir", "4a", 0, 0, 0], ["Ir", "8f", 0, 0.2015, 0.5665], ["Ir", "8f", 0, 0.4449, 0.1464], ["Si", "4c", 0, 0.8822, 0.25], ["Si", "8f", 0, 0.3845, 0.5358]], "relaxed_in": "r²SCAN", "starting_structure": "a calculated one from the Alexandria database"}, "ground_state": {"method": "r²SCAN", "program": "dft", "energy_above_hull_meV_per_atom": 87, "magnetic_order": "none"}, "notes_on_the_results": {"notes": ["The free electrons' plasma energy is 2.52 eV (3.2 along a, 1.7 along b and 2.4 along c). The plasmon is given for light polarised along a, where the crystal conducts best. That polarisation's ε₁ first rises through zero at 0.64 eV, but with an ε₂ of 38 that is too damped to count as a plasmon. That polarisation has no plasmon up to 24 eV.", "For light polarised along a, the ε₂ of the transitions between bands is already over 1 at 0.3 eV, the lowest energy that is looked at, so no onset is given.", "At 633 nm, depending on the polarisation, it reflects 51% along a, 49% along b and 50% along c, a contrast of 2 points.", "The absorption of a small sphere of it in water has no strong, clear peak between 0.5 and 5 eV, but rises to 59 μm² per μm³ by 5 eV. The sphere's plasmon needs ε₁ near −3.5 and a small ε₂.", "From 1.01 eV to 1.89 eV, ε₁ is negative for one polarisation and positive for another, and that is the widest of several such stretches. But to count as hyperbolic it has to be larger in size than ε₂ in both, and no such range is 0.05 eV wide. Within that stretch it comes nearest at 1.33 eV, where ε is 7.1 + 28i along a, −10 + 38i along b and −6.9 + 32i along c."]}, "run_times": {"this_property": ["r²SCAN single point with independent-particle optics (18 atoms, 192 k-points, 261 bands, k·p interpolation between the k-points): 2.0 min on 16 vCPUs (Intel Xeon)."]}}